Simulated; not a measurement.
{"material": "Mo₃Ge on AlGaN₂(10-10)", "family": "contacts to nitride semiconductors", "design": {"semiconductor": "AlGaN2", "face": "(10-10)", "contact": "Mo3Ge"}, "name": "Mo₃Ge on AlGaN₂(10-10)", "semiconductor": "AlGaN2", "semiconductor_face": "(10-10)", "contact": "Mo3Ge", "contact_structure": "A15", "contact_space_group": "Pm-3n", "spin": "none, so any magnetic order is left out", "terminating_element": null, "segregated_element": null, "method": "Periodic cells of alternating semiconductor and contact, each with two interfaces and its own orientation of the contact, which takes the strain. The learned potential PET-MAD chose each cell's endings and arrangement. Our DFT code then relaxed all but the semiconductor's middle in r²SCAN (PAW, 480 eV). A barrier joins r²SCAN's Fermi level to the bulk's HSE06 band edges through the electrostatic potential in that middle, with spin–orbit coupling in the valence edge. It is the named face's, and the interface energy is the mean of that face's and the opposite one's. The interface energy is against the bulk semiconductor and the strained contact, whose strain energy is the learned potential's, at the chemical potentials given, which are in the middle of any range that is left free, and against the pure element for any added atoms. That with no reservoir has each cell at the potentials that favour it least, of those that the two crystals allow with the difference between the two mixed elements held as given. A relaxation has settled once its forces are under 0.12 eV/Å and the next step promises under 0.03 eV, or once they are under 0.35 eV/Å and two steps have gained under 0.03 eV.", "check_against_measurements": {"summary": "This method failed its comparison with measurements on such contacts. Against published electron barriers of 13 contacts on GaN and AlN, it was 1.16 eV off (root mean square), though studies of n-type and p-type layers differ by more than that among themselves. Within one study, the difference between two contacts was 1.00 eV off, which is worse than the 0.42 eV of predicting none. AlGaN₂, BN, most compounds and interface energies are unchecked. That comparison came before the search was made to favour stoichiometric faces, and a rerun of most of its cases was still worse than predicting none. The calculated gaps of GaN and AlN are 3.15 and 5.61 eV, against a measured 3.43 (Liu et al., MRS Proceedings) and 6.02 (Physical Review B 82, 075208, 2010). So these values are this method's, and aren't known to be a real contact's.", "properties": {}}, "notes": ["with one cell, the barrier is that of the arrangement found, and another search could give a different one", "this face is nonpolar, but the ordered crystal's two sides differ, so the barrier is one side's, and is rough, as the potential's slope in the semiconductor's middle is followed in a straight line to the face", "every interface is clean and at 0 K; the search lets the outer 3 to 4 Å of each crystal mix, which for a reactive metal can take up most or all of the contact, as that may be only 11 Å thick", "the search is short and can miss the lowest arrangement, and the barriers have no image lowering or band bending", "the k-mesh is shifted to leave out the zone's centre, so states at a band's very edge aren't sampled; a negative barrier means that the Fermi level lies in the band, and its size is rough", "VASP supplied the band edges' small steps from the k-mesh to the true extrema, and the spin–orbit shift", "the two mixed elements' chemical potentials differ as the energies of formation of AlN and GaN do, or as nearly as the contact allows", "in choosing the cells, any more or less N than a stoichiometric face has was priced at whichever end of the semiconductor's range of chemical potentials favours it least", "AlGaN₂ is an ordered crystal, which stands for the alloy with equal parts"], "electron_barrier_eV": 1.82, "hole_barrier_eV": 2.36, "hse06_band_gap_eV": 4.18, "interface_energy_J_per_m2": 1.99, "interface_energy_with_no_reservoir_J_per_m2": 2.06, "values_are": "means over the cells", "cells_without_a_result": 0, "barrier_standard_error_eV": 0.27, "barrier_standard_error_is": "from the 0.27 eV by which such a contact's cells usually scatter", "chemical_potentials_against_the_elements_eV": {"Al": -2.6, "Ga": -0.65, "N": -0.65, "Mo": -0.11, "Ge": -0.32}, "cells": [{"contact_face": "(100)", "contact_strains_percent": [3.3, -4.4], "area_angstrom2": 48.1, "formula": "Al27Ga27Ge14Mo38N54", "electron_barrier_eV": 1.82, "hole_barrier_eV": 2.36, "interface_energy_J_per_m2": 1.99, "rough_electron_barrier_at_the_opposite_face_eV": 1.52, "k_mesh": [6, 4, 1], "largest_force_eV_per_angstrom": 0.119, "relaxation_settled": true, "thickest_mixed_layer_angstrom": 0.0, "contact_atoms": 52, "contact_atoms_over_3.6_angstrom_from_the_semiconductors": 38, "structure_from_the_learned_potential": {"lattice_angstrom": [[0.0, 5.098, 0.0], [-9.436, 0.0, 0.0], [-1.527, -2.509, 41.433]], "species": ["Mo", "Mo", "Mo", "Ge", "Ge", "Mo", "Mo", "Mo", "Ge", "Mo", "Mo", "Ge", "Mo", "N", "N", "Al", "N", "Al", "Al", "Ga", "N", "Ga", "Ga", "N", "N", "N", "Al", "N", "N", "Al", "Al", "N", "N", "N", "Ga", "Ga", "Ga", "Al", "N", "Al", "N", "Al", "N", "Ga", "N", "Ga", "N", "Ga", "N", "Al", "N", "Al", "N", "Al", "N", "Ga", "N", "Ga", "N", "Ga", "N", "Al", "N", "Al", "N", "Al", "N", "Ga", "N", "Ga", "N", "Ga", "N", "Al", "N", "Al", "N", "Al", "N", "Ga", "N", "Ga", "N", "Ga", "N", "Al", "N", "Al", "N", "Al", "N", "Ga", "N", "Ga", "N", "Ga", "N", "Al", "Al", "Al", "N", "N", "N", "Ga", "N", "N", "Ga", "Ga", "N", "Al", "Al", "N", "N", "N", "Al", "N", "Ga", "Ga", "N", "N", "Ga", "Mo", "Mo", "Ge", "Mo", "Ge", "Mo", "Mo", "Ge", "Mo", "Ge", "Mo", "Mo", "Mo", "Mo", "Mo", "Mo", "Mo", "Ge", "Ge", "Mo", "Mo", "Mo", "Mo", "Mo", "Mo", "Mo", "Mo", "Ge", "Ge", "Mo", "Mo", "Mo", "Mo", "Ge", "Ge", "Mo", "Mo", "Mo", "Mo"], "cartesian_positions_angstrom": [[-6.01, 4.407, -15.849], [-6.005, 1.879, -15.852], [-1.248, 1.858, -15.819], [-8.349, 3.138, -15.784], [-3.666, 3.159, -15.776], [-1.264, 4.391, -15.784], [-3.543, 0.664, -14.431], [-8.324, 0.588, -14.368], [-5.895, 0.639, -13.559], [-6.874, 3.169, -13.502], [-2.648, 3.047, -13.43], [-1.258, 0.615, -13.414], [-0.043, 3.128, -13.376], [-6.325, 3.211, -11.429], [-3.12, 3.233, -11.432], [-3.139, 5.133, -11.375], [-9.436, 3.223, -11.297], [-9.426, 5.088, -11.216], [-6.302, 5.065, -11.215], [-4.723, 2.555, -10.552], [-4.697, 0.591, -10.448], [-7.856, 2.537, -10.45], [-1.582, 2.55, -10.434], [-1.588, 0.594, -10.397], [-7.862, 0.59, -10.394], [-4.718, 3.204, -8.704], [-4.702, 5.098, -8.607], [-7.859, 3.203, -8.64], [-1.582, 3.208, -8.632], [-1.584, 5.097, -8.576], [-7.863, 5.093, -8.563], [-6.278, 0.577, -7.721], [-0.005, 0.579, -7.707], [-3.152, 0.582, -7.708], [-6.276, 2.546, -7.731], [-3.162, 2.547, -7.726], [-0.001, 2.545, -7.713], [-6.286, 0.007, -5.889], [-6.288, 3.21, -5.921], [-3.147, 0.008, -5.885], [-3.149, 3.212, -5.918], [-9.437, 0.007, -5.881], [-9.437, 3.212, -5.91], [-7.864, 2.55, -4.994], [-7.864, 0.584, -4.994], [-4.718, 2.55, -4.994], [-4.718, 0.584, -4.994], [-1.573, 2.55, -4.994], [-1.573, 0.584, -4.994], [-4.718, 0.012, -3.178], [-4.718, 3.217, -3.178], [-1.573, 0.012, -3.178], [-1.573, 3.217, -3.178], [-7.864, 0.012, -3.178], [-7.864, 3.217, -3.178], [-6.291, 2.55, -2.27], [-6.291, 0.584, -2.27], [-3.145, 2.55, -2.27], [-3.145, 0.584, -2.27], [-9.436, 2.55, -2.27], [-9.436, 0.584, -2.27], [-3.145, 0.012, -0.454], [-3.145, 3.217, -0.454], [-9.436, 0.012, -0.454], [-9.436, 3.217, -0.454], [-6.291, 0.012, -0.454], [-6.291, 3.217, -0.454], [-4.718, 2.55, 0.454], [-4.718, 0.584, 0.454], [-1.573, 2.55, 0.454], [-1.573, 0.584, 0.454], [-7.864, 2.55, 0.454], [-7.864, 0.584, 0.454], [-1.573, 0.012, 2.27], [-1.573, 3.217, 2.27], [-7.864, 0.012, 2.27], [-7.864, 3.217, 2.27], [-4.718, 0.012, 2.27], [-4.718, 3.217, 2.27], [-3.145, 2.55, 3.178], [-3.145, 0.584, 3.178], [-9.436, 2.55, 3.178], [-9.436, 0.584, 3.178], [-6.291, 2.55, 3.178], [-6.291, 0.584, 3.178], [-9.436, 0.012, 4.994], [-9.436, 3.217, 4.994], [-6.291, 0.012, 4.994], [-6.291, 3.217, 4.994], [-3.145, 0.012, 4.994], [-3.145, 3.217, 4.994], [-1.575, 2.551, 5.889], [-1.573, 0.588, 5.902], [-7.859, 2.552, 5.895], [-7.86, 0.587, 5.912], [-4.719, 2.551, 5.89], [-4.722, 0.588, 5.909], [-1.575, 5.109, 7.703], [-4.727, 5.109, 7.715], [-7.848, 5.109, 7.72], [-4.723, 3.217, 7.714], [-1.583, 3.215, 7.719], [-7.849, 3.214, 7.729], [-0.002, 2.541, 8.575], [-9.431, 0.583, 8.612], [-3.153, 0.585, 8.613], [-3.163, 2.546, 8.609], [-6.272, 2.548, 8.627], [-6.286, 0.583, 8.674], [-3.148, 5.112, 10.407], [-9.429, 5.108, 10.414], [-0.003, 3.225, 10.415], [-3.179, 3.221, 10.436], [-6.269, 3.225, 10.47], [-6.284, 5.121, 10.506], [-1.568, 0.617, 11.232], [-7.877, 2.531, 11.26], [-1.565, 2.56, 11.27], [-7.888, 0.595, 11.356], [-4.683, 0.612, 11.374], [-4.737, 2.63, 11.511], [-1.578, 0.609, 13.331], [-4.202, 0.521, 13.363], [-2.75, 3.222, 13.436], [-8.414, 0.64, 13.454], [-7.413, 3.218, 13.549], [-0.399, 3.17, 14.374], [-5.055, 3.211, 14.382], [-5.19, 0.637, 15.744], [-2.79, 1.882, 15.764], [-0.435, 0.63, 15.756], [-2.776, 4.462, 15.805], [-7.529, 1.892, 15.829], [-7.53, 4.471, 15.833], [-5.147, 3.174, 16.954], [-0.423, 3.178, 16.923], [-6.328, 0.624, 18.254], [-1.611, 0.626, 18.246], [-2.783, 3.168, 18.234], [-7.506, 3.176, 18.258], [-3.974, 0.622, 18.227], [-8.69, 0.626, 18.254], [-5.14, 3.173, 19.461], [-0.433, 3.176, 19.47], [-2.788, 1.896, 20.705], [-7.504, 1.897, 20.705], [-2.788, 4.456, 20.706], [-7.504, 4.457, 20.705], [-5.141, 0.627, 20.708], [-0.429, 0.628, 20.708], [-5.142, 3.174, 21.945], [-0.435, 3.176, 21.944], [-6.33, 0.625, 23.158], [-1.613, 0.625, 23.169], [-2.784, 3.168, 23.177], [-7.508, 3.177, 23.153], [-3.974, 0.621, 23.188], [-8.691, 0.627, 23.158], [-5.147, 3.178, 24.455], [-0.421, 3.175, 24.491]]}, "structure_relaxed_in_r2scan": {"lattice_angstrom": [[0.0, 5.098, 0.0], [-9.436, 0.0, 0.0], [-1.502, -2.539, 41.416]], "species": ["Mo", "Mo", "Mo", "Ge", "Ge", "Mo", "Mo", "Mo", "Ge", "Mo", "Mo", "Ge", "Mo", "N", "N", "Al", "N", "Al", "Al", "Ga", "N", "Ga", "Ga", "N", "N", "N", "Al", "N", "N", "Al", "Al", "N", "N", "N", "Ga", "Ga", "Ga", "Al", "N", "Al", "N", "Al", "N", "Ga", "N", "Ga", "N", "Ga", "N", "Al", "N", "Al", "N", "Al", "N", "Ga", "N", "Ga", "N", "Ga", "N", "Al", "N", "Al", "N", "Al", "N", "Ga", "N", "Ga", "N", "Ga", "N", "Al", "N", "Al", "N", "Al", "N", "Ga", "N", "Ga", "N", "Ga", "N", "Al", "N", "Al", "N", "Al", "N", "Ga", "N", "Ga", "N", "Ga", "N", "Al", "Al", "Al", "N", "N", "N", "Ga", "N", "N", "Ga", "Ga", "N", "Al", "Al", "N", "N", "N", "Al", "N", "Ga", "Ga", "N", "N", "Ga", "Mo", "Mo", "Ge", "Mo", "Ge", "Mo", "Mo", "Ge", "Mo", "Ge", "Mo", "Mo", "Mo", "Mo", "Mo", "Mo", "Mo", "Ge", "Ge", "Mo", "Mo", "Mo", "Mo", "Mo", "Mo", "Mo", "Mo", "Ge", "Ge", "Mo", "Mo", "Mo", "Mo", "Ge", "Ge", "Mo", "Mo", "Mo", "Mo"], "cartesian_positions_angstrom": [[-6.025, 4.472, -15.81], [-6.023, 1.946, -15.81], [-1.286, 1.912, -15.835], [-8.386, 3.194, -15.753], [-3.682, 3.208, -15.759], [-1.29, 4.468, -15.807], [-3.562, 0.684, -14.397], [-8.315, 0.643, -14.395], [-5.901, 0.696, -13.521], [-6.864, 3.209, -13.524], [-2.626, 3.11, -13.423], [-1.239, 0.673, -13.442], [-0.144, 3.191, -13.37], [-6.307, 3.22, -11.399], [-3.114, 3.235, -11.4], [-3.161, 5.13, -11.413], [-9.421, 3.239, -11.263], [-9.434, 5.093, -11.236], [-6.299, 5.064, -11.222], [-4.715, 2.55, -10.549], [-4.7, 0.594, -10.428], [-7.841, 2.539, -10.458], [-1.577, 2.551, -10.44], [-1.599, 0.6, -10.408], [-7.867, 0.595, -10.392], [-4.713, 3.203, -8.68], [-4.701, 5.099, -8.619], [-7.854, 3.206, -8.621], [-1.577, 3.21, -8.612], [-1.586, 5.101, -8.602], [-7.864, 5.096, -8.584], [-6.279, 0.58, -7.714], [-0.005, 0.582, -7.705], [-3.149, 0.584, -7.701], [-6.273, 2.546, -7.734], [-3.157, 2.546, -7.729], [0.003, 2.546, -7.72], [-6.287, 0.007, -5.9], [-6.287, 3.209, -5.909], [-3.147, 0.007, -5.895], [-3.149, 3.21, -5.905], [-9.438, 0.007, -5.894], [-9.435, 3.211, -5.9], [-7.864, 2.55, -4.994], [-7.864, 0.584, -4.994], [-4.718, 2.55, -4.994], [-4.718, 0.584, -4.994], [-1.573, 2.55, -4.994], [-1.573, 0.584, -4.994], [-4.718, 0.012, -3.178], [-4.718, 3.217, -3.178], [-1.573, 0.012, -3.178], [-1.573, 3.217, -3.178], [-7.864, 0.012, -3.178], [-7.864, 3.217, -3.178], [-6.291, 2.55, -2.27], [-6.291, 0.584, -2.27], [-3.145, 2.55, -2.27], [-3.145, 0.584, -2.27], [-9.436, 2.55, -2.27], [-9.436, 0.584, -2.27], [-3.145, 0.012, -0.454], [-3.145, 3.217, -0.454], [-9.436, 0.012, -0.454], [-9.436, 3.217, -0.454], [-6.291, 0.012, -0.454], [-6.291, 3.217, -0.454], [-4.718, 2.55, 0.454], [-4.718, 0.584, 0.454], [-1.573, 2.55, 0.454], [-1.573, 0.584, 0.454], [-7.864, 2.55, 0.454], [-7.864, 0.584, 0.454], [-1.573, 0.012, 2.27], [-1.573, 3.217, 2.27], [-7.864, 0.012, 2.27], [-7.864, 3.217, 2.27], [-4.718, 0.012, 2.27], [-4.718, 3.217, 2.27], [-3.145, 2.55, 3.178], [-3.145, 0.584, 3.178], [-9.436, 2.55, 3.178], [-9.436, 0.584, 3.178], [-6.291, 2.55, 3.178], [-6.291, 0.584, 3.178], [-9.436, 0.012, 4.994], [-9.436, 3.217, 4.994], [-6.291, 0.012, 4.994], [-6.291, 3.217, 4.994], [-3.145, 0.012, 4.994], [-3.145, 3.217, 4.994], [-1.576, 2.548, 5.902], [-1.573, 0.586, 5.892], [-7.86, 2.548, 5.905], [-7.859, 0.585, 5.899], [-4.719, 2.547, 5.9], [-4.721, 0.586, 5.897], [-1.576, 5.104, 7.71], [-4.726, 5.103, 7.718], [-7.849, 5.102, 7.721], [-4.725, 3.211, 7.707], [-1.588, 3.207, 7.717], [-7.851, 3.206, 7.723], [-0.005, 2.533, 8.591], [-9.427, 0.578, 8.593], [-3.154, 0.581, 8.599], [-3.17, 2.539, 8.632], [-6.272, 2.537, 8.64], [-6.285, 0.576, 8.652], [-3.146, 5.104, 10.417], [-9.424, 5.096, 10.416], [-0.012, 3.22, 10.407], [-3.201, 3.219, 10.444], [-6.276, 3.211, 10.456], [-6.282, 5.104, 10.502], [-1.557, 0.622, 11.184], [-7.886, 2.511, 11.257], [-1.583, 2.542, 11.26], [-7.881, 0.59, 11.318], [-4.684, 0.608, 11.345], [-4.766, 2.616, 11.55], [-1.602, 0.676, 13.333], [-4.185, 0.524, 13.334], [-2.708, 3.293, 13.441], [-8.414, 0.675, 13.437], [-7.406, 3.256, 13.508], [-0.367, 3.19, 14.414], [-5.059, 3.3, 14.335], [-5.179, 0.691, 15.72], [-2.792, 1.954, 15.77], [-0.436, 0.664, 15.731], [-2.781, 4.507, 15.816], [-7.515, 1.951, 15.803], [-7.518, 4.519, 15.802], [-5.133, 3.218, 16.917], [-0.424, 3.211, 16.902], [-6.328, 0.656, 18.239], [-1.608, 0.662, 18.23], [-2.784, 3.203, 18.229], [-7.496, 3.207, 18.228], [-3.967, 0.663, 18.224], [-8.685, 0.66, 18.241], [-5.144, 3.207, 19.455], [-0.426, 3.203, 19.471], [-2.787, 1.928, 20.697], [-7.499, 1.93, 20.698], [-2.786, 4.478, 20.696], [-7.496, 4.475, 20.697], [-5.143, 0.655, 20.693], [-0.424, 0.654, 20.699], [-5.144, 3.202, 21.933], [-0.425, 3.203, 21.927], [-6.33, 0.649, 23.15], [-1.609, 0.651, 23.163], [-2.781, 3.198, 23.163], [-7.498, 3.202, 23.167], [-3.968, 0.658, 23.163], [-8.683, 0.658, 23.158], [-5.137, 3.205, 24.471], [-0.42, 3.2, 24.503]]}}], "notes_on_the_results": {"notes": ["the search could add or remove atoms at the chemical potentials given, as if from a reservoir, and the interface energy includes what that gained; had the two crystals been their only source, with pure elements left over or the alloy's proportions shifted, the same cells would give 2.06 J/m², or less if those elements reacted in turn"]}, "run_times": ["structure search with the learned potential PET-MAD (160 atoms): 619 s on 16 vCPUs (AMD EPYC).", "r²SCAN relaxation in our DFT code (160 atoms): 676 s on 16 vCPUs (AMD EPYC).", "r²SCAN single point in our DFT code (160 atoms): 2,097 s on 16 vCPUs (Intel Xeon)."]}